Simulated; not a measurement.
{"formula": "Ba3Pt7Ag2", "space_group": "R-3m", "property": "plasma frequency and Fermi velocity", "method": {"name": "r²SCAN", "program": "The DFT code and BoltzTraP2 26.3.1", "known_error": "In our tests on 28 metals, its plasma frequencies missed the measured ones by 13% in the median and were mostly too high, most of all in the magnets Fe and FeSn, at 1.7 and 2.6 times the measured."}, "notes": ["BoltzTraP2 interpolated the bands from 98 irreducible k-points. The sums over the Fermi surface are at 300 K, without spin–orbit coupling. The plasma frequency is Drude's, unscreened. All electrons are taken to have one mean free path λ, which isn't calculated. Correlations that make electrons heavier are left out."], "values": {"plasma_frequency_eV": 2.68, "rms_fermi_velocity_1e5_m_per_s": 3.72, "resistivity_times_mean_free_path_1e-16_ohm_m2": 27.8, "lowest_plasma_frequency_eV": 1.91, "highest_plasma_frequency_eV": 2.99, "resistivity_times_mean_free_path_along_best_axis_1e-16_ohm_m2": 23.3, "resistivity_times_mean_free_path_along_worst_axis_1e-16_ohm_m2": 45.1}, "structure": {"cell": {"a": 5.619, "c": 27.349}, "sites": [["Ba", "3a", 0, 0, 0], ["Ba", "6c", 0, 0, 0.1402], ["Pt", "3b", 0, 0, 0.5], ["Pt", "18h", 0.1661, 0.8339, 0.2502], ["Ag", "6c", 0, 0, 0.3329]], "relaxed_in": "r²SCAN", "starting_structure": "a calculated one from the Alexandria database"}, "ground_state": {"method": "r²SCAN", "program": "dft", "energy_above_hull_meV_per_atom": 0, "magnetic_order": "none"}, "notes_on_the_results": {"notes": ["The plasma frequency is 2.99 eV in the ab plane and 1.91 along c, with a root mean square of 2.68. On their own k-mesh, these sums have 0.41 states per eV and atom at the Fermi level.", "The resistivity times λ is 23.3 × 10⁻¹⁶ Ω m² in the ab plane and 45.1 along c, with a harmonic mean of 27.8."]}, "run_times": {"this_property": ["r²SCAN single point with band energies (12 atoms, 196 k-points, bands at 42 k-points): 26 s on 4 vCPUs (AMD EPYC).", "r²SCAN single point with band energies, 2 runs (12 atoms, 196 k-points): 15 s (bands at 98 k-points) and 34 s (bands at 320 k-points) on 16 vCPUs (AMD EPYC).", "BoltzTraP2, band interpolation and Boltzmann transport, 2 runs (12 atoms): 2 s (6 bands, 42 irreducible k-points) and 3 s (7 bands, 98 irreducible k-points) on 4 vCPUs (AMD EPYC).", "Together these used 15 vCPU-minutes."]}}